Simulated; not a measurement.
{"material": "amorphous SiO₂/largely crystalline HfO₂ with an oxide layer of 50% Pb and 50% Sr", "family": "dipole layers between amorphous silica and largely crystalline hafnia", "design": {"dopant": "Sr", "codopant": "Pb", "share": 50}, "added_cations_1e14_per_cm2": {"Pb": 3.63, "Sr": 3.63}, "method": "Learned potentials made this structure. NEP89 quenched the two films, and PET-MAD relaxed them, and then, with every mass set to 25 u, melted the middle of the stack at 5000 K, held it at 3200 K for 4.5 ps, cooled it to 1400 K in 9 ps and then to 100 K, and relaxed it. r²SCAN at 500 eV (PAW, Γ point, dipole correction) then relaxed it for up to 12 steps, towards 0.12 eV/Å. Atoms tagged 0 stayed where the potentials put them, and those tagged 2 moved as one body. The undoped stacks' and crystalline oxides' values were calculated beforehand in the DFT code, with the same PAW files. A threshold shift is the vacuum step of a blank, which is the same stack with a layer of HfO₂, less this stack's.", "check_against_measurements": "This method missed its check: for six elements, differences between mean shifts were 0.32 V off, where 0.25 was allowed and predicting no change gives 0.44. That supports a large change's direction, and not its size. The other quantities are unchecked. No measured shift was compared for Pb. Measured with Sr alone, in other stacks: the most negative of five caps of unknown dose (Kirsch et al., Applied Physics Letters, 2008), whose shifts were 0.25 to 0.6 V in size (Sivasubramani et al., VLSI Symposium 2007).", "limits": "There is no silicon channel, gate metal or fixed charge, and the layer was put at the interface by hand. The potentials have no explicit long-range electrostatics. PET-MAD's energies favour large dipoles more than r²SCAN's do, so it probably exaggerates differences between layers. The slab's free faces can set its gap. The melt's height is fixed by an assumed volume for each oxide, which the added thickness mostly repeats.", "note": "This is one small glass. Its step scatters from glass to glass by 0.6 to 1.2 V, depending on the layer, so only the mean of many is a prediction. A state's shares are as the DFT code divides it among the atoms, and another division would give other shares.", "zero_of_the_shifts": "The blank only adds HfO₂ to HfO₂, which should shift nothing, yet its vacuum step lies 0.26 ± 0.05 V from that of the stack with no layer, for an unknown cause. So the zero of these shifts is unsure by about that much, and those from the blank were mostly more negative than the measured ones.", "threshold_shift_of_all_cells_V": {"mean": -1.064, "standard_error": 0.081, "cells": 126, "mean_from_the_stack_with_no_layer": -0.791}, "r2SCAN": {"vacuum_step_hafnia_less_silica_eV": -0.546, "slab_gap_eV": 3.449, "highest_filled_state_shares": {"O": 0.92, "Si": 0.0, "Hf": 0.03, "Pb": 0.04, "Sr": 0.01}, "lowest_empty_state_shares": {"O": 0.44, "Si": 0.02, "Hf": 0.05, "Pb": 0.47, "Sr": 0.01}, "threshold_shift_V": -1.457, "largest_force_left_eV_per_angstrom": 0.119, "dopants": {"Pb": {"effective_coordination_number": 3.19, "oxygen_bond_angstrom": 2.323, "share_of_its_oxygens_on_Si": 0.15, "share_of_its_oxygens_on_Hf": 0.85}, "Sr": {"effective_coordination_number": 5.72, "oxygen_bond_angstrom": 2.571, "share_of_its_oxygens_on_Si": 0.32, "share_of_its_oxygens_on_Hf": 0.76}}, "Si_O_Si_bridges": 45, "oxygens_on_one_Si": 6, "O_O_bonds": 0}, "structure_from_the_learned_potentials": {"cell_angstrom": [10.5, 10.5, 30.0], "elements": "O O Si O Si Si Si O O O O Si O O O O O O O Si O Si O Si O Si Si O O Si O Si O O O O O Si O O Si O Si Si O O Si O O O O Si Si O O O Si O Si O O O O O O O O Si O Si Si O Hf O O Hf O Hf O O Hf O Hf O O O O O Hf Hf O O Hf O O O O Hf O O Hf O O O O O O O Hf Hf O O O O Hf O Hf O Hf Hf O O Hf Hf Hf O O Hf O O Hf O Hf O O O O Hf O Hf O O O O O Pb Sr Sr Sr Pb O O O O Pb O O Pb O Sr", "tags": "0111000110110110100101010110110110111100010001011111101100011000100111012211111112222121122112112121121111221221212222211222112122222111221121211111111111111111", "positions_angstrom": [[1.367, 3.552, 9.171], [0.954, 3.786, 11.59], [6.764, 5.029, 9.663], [3.877, 4.265, 12.854], [2.68, 0.043, 7.376], [1.785, 3.06, 7.675], [7.221, 2.867, 6.06], [6.394, 0.018, 11.486], [8.999, 10.424, 10.862], [1.906, 1.447, 7.608], [0.729, 1.283, 10.497], [3.917, 8.436, 12.398], [5.672, 4.278, 8.763], [0.621, 8.432, 14.394], [5.31, 7.63, 12.675], [3.459, 10.0, 8.722], [2.487, 2.032, 13.448], [0.466, 3.497, 6.75], [2.461, 7.602, 8.702], [1.22, 2.132, 14.427], [6.526, 1.433, 5.659], [1.529, 7.098, 14.099], [8.234, 2.994, 7.412], [7.564, 9.726, 10.708], [9.153, 5.465, 6.682], [6.479, 7.014, 11.728], [7.698, 10.145, 15.006], [6.089, 9.77, 6.893], [6.349, 0.001, 14.125], [5.502, 0.355, 12.792], [8.081, 5.749, 9.0], [0.108, 10.291, 10.686], [0.314, 3.442, 14.049], [5.876, 3.805, 6.273], [0.407, 0.698, 14.346], [0.742, 5.994, 13.184], [5.962, 6.233, 10.428], [1.533, 2.71, 10.548], [10.291, 7.312, 7.995], [7.688, 7.738, 7.47], [4.943, 3.433, 7.584], [9.696, 9.448, 17.019], [8.811, 6.591, 7.803], [9.366, 3.856, 6.53], [3.839, 0.305, 6.228], [3.663, 8.388, 10.834], [5.399, 0.698, 6.625], [3.077, 2.45, 10.961], [9.206, 4.706, 12.427], [7.004, 5.838, 12.725], [2.822, 7.633, 13.236], [0.241, 4.494, 12.815], [7.643, 4.342, 12.357], [5.242, 8.067, 8.683], [7.246, 3.996, 10.831], [1.576, 2.312, 15.983], [3.756, 8.474, 9.254], [8.5, 3.417, 5.14], [6.584, 8.789, 8.06], [4.982, 1.86, 12.72], [2.092, 6.424, 15.413], [1.533, 9.385, 7.08], [3.312, 3.668, 7.373], [7.314, 9.8, 9.109], [4.144, 9.943, 12.882], [0.505, 9.265, 9.472], [5.182, 1.82, 7.815], [10.47, 9.763, 13.698], [7.274, 3.307, 13.502], [3.633, 2.768, 12.485], [1.046, 8.33, 8.258], [0.52, 9.705, 12.16], [8.503, 9.66, 23.325], [5.005, 0.595, 24.852], [6.853, 4.258, 18.851], [2.784, 0.451, 19.495], [1.711, 7.062, 20.809], [7.355, 3.05, 15.506], [8.372, 9.657, 21.255], [5.086, 9.362, 21.234], [10.334, 3.284, 20.464], [10.251, 5.527, 23.044], [1.499, 4.408, 23.329], [3.253, 0.272, 23.041], [3.252, 5.519, 23.034], [9.256, 6.618, 17.033], [10.253, 0.277, 23.033], [8.183, 6.823, 21.304], [3.549, 7.834, 20.829], [6.753, 6.995, 24.426], [1.501, 0.594, 24.854], [3.53, 0.497, 17.68], [8.302, 8.313, 17.774], [1.498, 3.036, 24.804], [5.945, 2.688, 16.809], [8.92, 3.984, 16.245], [4.998, 3.037, 24.807], [8.717, 4.935, 18.122], [3.251, 2.993, 22.847], [9.404, 1.474, 20.467], [6.82, 5.359, 20.597], [8.5, 5.847, 24.86], [3.79, 4.013, 16.117], [1.488, 4.305, 21.265], [9.873, 8.305, 19.532], [9.67, 3.228, 18.576], [10.252, 8.25, 22.847], [6.752, 8.248, 22.843], [6.852, 8.372, 20.674], [10.253, 6.997, 24.432], [5.002, 5.846, 24.849], [5.329, 6.861, 20.572], [10.253, 3.001, 22.846], [5.151, 4.245, 21.219], [3.253, 6.992, 24.422], [3.252, 8.245, 22.838], [10.254, 1.744, 24.427], [6.754, 0.276, 23.036], [6.753, 1.742, 24.431], [3.283, 3.408, 20.568], [0.838, 10.461, 18.791], [8.504, 0.594, 24.853], [1.502, 9.659, 23.325], [3.253, 1.742, 24.432], [10.245, 6.824, 20.918], [4.216, 1.647, 20.308], [8.502, 8.289, 24.799], [5.185, 4.68, 17.486], [5.002, 8.287, 24.796], [8.504, 3.036, 24.801], [5.002, 4.404, 23.328], [6.753, 5.523, 23.037], [8.503, 4.411, 23.331], [6.909, 9.32, 18.877], [7.497, 6.68, 18.94], [10.114, 5.412, 19.574], [1.504, 8.287, 24.798], [5.004, 9.658, 23.325], [3.283, 8.902, 19.231], [10.255, 10.214, 20.505], [1.504, 5.846, 24.855], [1.595, 9.933, 21.232], [6.747, 2.997, 22.85], [8.415, 4.123, 21.192], [1.665, 2.225, 19.865], [8.433, 6.181, 15.004], [4.484, 5.781, 14.512], [6.762, 1.762, 20.692], [4.916, 8.875, 17.422], [1.034, 8.409, 17.757], [7.524, 8.182, 11.293], [8.1, 1.074, 15.667], [6.598, 5.029, 15.75], [8.861, 9.644, 13.942], [1.872, 4.585, 16.99], [4.744, 6.521, 17.07], [3.674, 4.321, 18.838], [4.043, 1.712, 15.9], [7.243, 8.918, 16.018], [10.125, 1.351, 17.16]]}, "structure_after_r2SCAN": {"cell_angstrom": [10.5, 10.5, 30.0], "elements": "O O Si O Si Si Si O O O O Si O O O O O O O Si O Si O Si O Si Si O O Si O Si O O O O O Si O O Si O Si Si O O Si O O O O Si Si O O O Si O Si O O O O O O O O Si O Si Si O Hf O O Hf O Hf O O Hf O Hf O O O O O Hf Hf O O Hf O O O O Hf O O Hf O O O O O O O Hf Hf O O O O Hf O Hf O Hf Hf O O Hf Hf Hf O O Hf O O Hf O Hf O O O O Hf O Hf O O O O O Pb Sr Sr Sr Pb O O O O Pb O O Pb O Sr", "tags": "0111000110110110100101010110110110111100010001011111101100011000100111012211111112222121122112112121121111221221212222211222112122222111221121211111111111111111", "positions_angstrom": [[1.367, 3.552, 9.171], [1.144, 3.824, 11.61], [6.782, 5.009, 9.686], [4.162, 4.293, 12.85], [2.68, 0.043, 7.376], [1.785, 3.06, 7.675], [7.221, 2.867, 6.06], [6.53, -0.048, 11.537], [9.095, 10.46, 10.827], [1.906, 1.447, 7.608], [0.88, 1.292, 10.516], [4.068, 8.472, 12.401], [5.672, 4.278, 8.763], [0.8, 8.395, 14.368], [5.474, 7.675, 12.622], [3.459, 10.0, 8.722], [2.713, 2.105, 13.406], [0.466, 3.497, 6.75], [2.461, 7.602, 8.702], [1.494, 2.146, 14.444], [6.526, 1.433, 5.659], [1.74, 7.074, 14.129], [8.234, 2.994, 7.412], [7.678, 9.723, 10.688], [9.153, 5.465, 6.682], [6.629, 7.024, 11.694], [7.998, 10.349, 15.033], [6.089, 9.77, 6.893], [6.603, 0.112, 14.176], [5.693, 0.372, 12.852], [8.081, 5.749, 9.0], [0.206, 10.318, 10.694], [0.415, 3.314, 14.018], [5.876, 3.805, 6.273], [0.81, 0.643, 14.417], [0.928, 5.916, 13.298], [6.006, 6.227, 10.446], [1.667, 2.735, 10.556], [10.291, 7.312, 7.995], [7.688, 7.738, 7.47], [4.943, 3.433, 7.584], [10.214, 9.716, 17.135], [8.811, 6.591, 7.803], [9.366, 3.856, 6.53], [3.839, 0.305, 6.228], [3.727, 8.481, 10.845], [5.399, 0.698, 6.625], [3.238, 2.532, 10.911], [9.373, 4.693, 12.397], [7.208, 5.9, 12.707], [2.993, 7.617, 13.214], [0.385, 4.449, 12.855], [7.792, 4.379, 12.377], [5.242, 8.067, 8.683], [7.321, 4.013, 10.861], [1.911, 2.461, 15.964], [3.756, 8.474, 9.254], [8.5, 3.417, 5.14], [6.584, 8.789, 8.06], [5.172, 1.86, 12.637], [2.383, 6.458, 15.437], [1.533, 9.385, 7.08], [3.312, 3.668, 7.373], [7.314, 9.8, 9.109], [4.345, 9.937, 12.998], [0.505, 9.265, 9.472], [5.182, 1.82, 7.815], [10.727, 9.786, 13.726], [7.44, 3.387, 13.566], [3.851, 2.815, 12.437], [1.046, 8.33, 8.258], [0.656, 9.73, 12.15], [9.108, 10.04, 23.467], [5.61, 0.976, 24.994], [7.35, 4.621, 18.943], [3.336, 0.837, 19.61], [2.296, 7.462, 20.945], [7.723, 3.28, 15.582], [8.952, 10.032, 21.384], [5.696, 9.747, 21.372], [10.924, 3.636, 20.585], [10.856, 5.908, 23.186], [2.104, 4.789, 23.471], [3.858, 0.652, 23.182], [3.856, 5.9, 23.176], [9.644, 6.861, 17.048], [10.858, 0.657, 23.174], [8.775, 7.19, 21.439], [4.143, 8.225, 20.979], [7.358, 7.376, 24.568], [2.106, 0.974, 24.995], [4.023, 0.844, 17.766], [8.811, 8.594, 17.852], [2.103, 3.416, 24.945], [6.372, 2.931, 16.927], [9.264, 4.223, 16.362], [5.603, 3.418, 24.949], [9.235, 5.227, 18.243], [3.856, 3.374, 22.989], [10.018, 1.827, 20.622], [7.386, 5.721, 20.727], [9.105, 6.228, 25.001], [4.185, 4.236, 16.27], [2.063, 4.687, 21.401], [10.456, 8.635, 19.665], [10.216, 3.54, 18.691], [10.856, 8.631, 22.988], [7.357, 8.629, 22.984], [7.451, 8.743, 20.818], [10.858, 7.378, 24.573], [5.607, 6.226, 24.99], [5.907, 7.232, 20.724], [10.858, 3.381, 22.987], [5.73, 4.607, 21.352], [3.858, 7.373, 24.564], [3.857, 8.626, 22.98], [10.859, 2.124, 24.569], [7.359, 0.657, 23.177], [7.358, 2.122, 24.572], [3.858, 3.776, 20.722], [1.368, 10.83, 18.909], [9.108, 0.975, 24.995], [2.107, 10.04, 23.466], [3.858, 2.123, 24.573], [10.834, 7.126, 21.041], [4.776, 2.014, 20.42], [9.107, 8.67, 24.941], [5.639, 4.947, 17.585], [5.606, 8.668, 24.938], [9.109, 3.416, 24.943], [5.607, 4.785, 23.47], [7.358, 5.904, 23.179], [9.108, 4.792, 23.473], [7.471, 9.624, 18.975], [8.076, 7.0, 19.094], [10.699, 5.756, 19.649], [2.109, 8.668, 24.939], [5.608, 10.039, 23.466], [3.859, 9.288, 19.378], [10.838, 10.557, 20.646], [2.109, 6.227, 24.996], [2.195, 10.338, 21.355], [7.352, 3.378, 22.992], [9.01, 4.503, 21.295], [2.242, 2.617, 19.974], [8.746, 6.41, 15.052], [4.78, 5.85, 14.521], [7.322, 2.114, 20.861], [5.413, 9.136, 17.535], [1.588, 8.771, 17.939], [7.687, 8.155, 11.204], [8.436, 1.279, 15.656], [6.924, 5.224, 15.726], [9.117, 9.791, 13.961], [2.264, 4.8, 17.134], [5.22, 6.78, 17.122], [4.18, 4.69, 18.98], [4.431, 1.983, 15.955], [7.669, 9.165, 16.13], [10.496, 1.626, 17.272]]}, "run_times": ["melt and quench of 2 cells with the learned potential PET-MAD, 64 runs (160 atoms): 3,573 to 6,079 s each on 4 vCPUs (AMD EPYC, Intel Xeon).", "r²SCAN relaxation, 128 runs (160 atoms): 104 to 586 s each on 16 vCPUs (AMD EPYC, Intel Xeon).", "HSE06 single point, 4 runs (160 atoms): 405 to 635 s each on 16 vCPUs (AMD EPYC)."]}